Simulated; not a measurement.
{"formula": "Mo3Si", "space_group": "Pm-3n", "property": "the elastic constants, and the bulk, shear and Young's moduli", "method": {"name": "small strains, starting from the crystal as relaxed in OFR2", "program": "VASP 6.6.1", "run_in": "OFR2", "as_run": ["VASP strained the relaxed crystal, in OFR2."], "in_general": "The cell is strained slightly along each independent direction, its atoms are relaxed, and the elastic constants are read from the stresses, in the ground state's own method and magnetic order. The moduli are Hill's means for a dense polycrystal at 0 K. They say how a perfect crystal gives at first, and nothing of when it yields or breaks. Our DFT code, VASP or ABINIT gives the forces and stresses, and our own scripts fit the constants to them. Outside our DFT code they also relax the atoms, and they correct VASP's stress for its cutoff."}, "notes": ["VASP strained the relaxed crystal, in OFR2."], "structure": {"cell": {"a": 4.868}, "sites": [["Mo", "6c", 0.25, 0, 0.5], ["Si", "2a", 0, 0, 0]], "relaxed_in": "OFR2", "starting_structure": "a measured one from the Crystallography Open Database"}, "values": {"bulk_modulus_in_GPa": 268, "shear_modulus_in_GPa": 139, "Young's_modulus_in_GPa": 354}, "notes_on_the_results": {"notes": ["Elastic constants in GPa (atoms relaxed under strains of about 2%): C₁₁ = 501, C₁₂ = 151, C₄₄ = 118.", "A polycrystal, by Hill's mean: bulk modulus 268 GPa, shear modulus 139 GPa, Young's modulus 354 GPa, Poisson's ratio 0.28."]}, "run_times": {"this_calculation": ["The learned potential PET-OMat, finite-difference Hessian to precondition DFT's relaxation, 2 runs (8 atoms): 9 to 10 s each on 4 vCPUs (AMD EPYC).", "VASP, OFR2 relaxation in a fixed cell for the elastic constants, 2 runs (8 atoms, 14×14×14 k-mesh, 3 steps): 8.0 to 20 min each on 32 vCPUs (AMD EPYC).", "Together these used 15 vCPU-hours."]}}